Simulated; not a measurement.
{"formula": "SrLaInO4", "space_group": "Pca2_1", "property": "point defect", "of": {"defect": "Ho on La's site"}, "method": {"name": "r²SCAN supercell at one k-point, searched from several starting structures in PBEsol, relaxed in VASP, given its energies by single points in our DFT code, corrected for its size, and set against HSE06's band edges, with the 4f electrons of Ho held in the core, as many as Ho³⁺ has", "program": "VASP 6.6.1 for the supercells' structures, with our DFT code for their energies, our DFT code for the band edges and the permittivity, and pydefect 0.10.1 for the correction", "known_error": "This sort of defect wasn't checked systematically, but donors' levels deeper than 0.1 eV were 0.4 eV from measured ones on average, and anion vacancies' 0.6 eV; any level at which the 4f shell of Ho gains or loses an electron is missing, and so is any charge that needs one; formation energies were 0.5 eV off for Schottky and Frenkel pairs, nearly all in halides, and a like calculation of neutral oxygen vacancies was 0.8 eV off. All those tests but the oxygen vacancies' had VASP's energies for the supercells, and not our DFT code's. The cells weren't relaxed again in our DFT code, which would usually change the energies only slightly."}, "notes": ["Charges from +2 to −2 were calculated, in a supercell of 112 atoms whose images lie 11.9 Å apart. There, at one mean-value k-point, away from Γ, VASP relaxed 16 defect structures with PBEsol, and then, with r²SCAN, the best at each charge that the defect held. A relaxation stops, often at its first step in the second functional, once it is predicted to gain under 4 meV more in the first or 8 meV in the second, and that gain is counted. One that runs out of steps may have up to 50 meV left. The size correction (after Kumagai and Oba) uses a static permittivity of 17.6 to 17.9 by axis.", "The 4f electrons of Ho are held in the core, so any band edge, level or trapping that they would bring is left out.", "O₂ is taken as no richer than at 1000 K and 1 bar, and all else is at 0 K.", "An electron that might trap itself beside it wasn't sought. Only the nearest neighbours are listed, so longer bonds may be left out. HSE06 often makes so wide a gap too narrow, by a few tenths of an eV or, in the widest, by over 2 eV, so levels may lie further from one edge or both than is given, and one just inside the true gap may be missed. The edges' error also passes into the formation energies of charged states, and of those with a shallow or localised carrier.", "The remaining notes are on the crystal's structure and ground state.", "The gap in r²SCAN is typically 20 to 30% too narrow, by our tests."], "caution": "Some of these results are doubtful; see the notes after them.", "structure": {"cell": {"a": 12.557, "b": 5.945, "c": 5.86}, "sites": [["Sr", "4a", 0.1477, 0.2067, 0], ["La", "4a", 0.146, 0.6932, 0.4808], ["In", "4a", 0.0005, 0.2461, 0.4895], ["O", "4a", 0.0281, 0.46, 0.7804], ["O", "4a", 0.0324, 0.9511, 0.69], ["O", "4a", 0.1696, 0.3008, 0.4138], ["O", "4a", 0.1744, 0.7756, 0.0823]], "relaxed_in": "r²SCAN", "starting_structure": "a calculated one from the Materials Project"}, "values": {"host_band_gap_eV": 4.31, "stable_charges": null, "transition_levels": null, "formation_energy_with_fermi_level_at_valence_band_top_eV": {"0": 0.46}, "formation_energy_with_fermi_level_in_mid_gap_eV": 0.46, "growth_for_these_energies": {"favours_the_defect": "most", "chemical_potentials_from_elements_at_0_K_eV": {"Ho": -8.26, "La": -7.56}, "in_equilibrium_with": ["the phases into which the crystal would decompose, in its place", "solid La₂O₃ from the Materials Project", "solid SrO from the Materials Project", "solid SrHo₂O₄ from the Materials Project"]}}, "ground_state": {"method": "r²SCAN", "program": "our DFT code", "energy_above_hull_meV_per_atom": 35, "magnetic_order": "none"}, "notes_on_the_results": {"notes": ["Aligned by the mean electrostatic potential, HSE06's valence-band top lies 0.64 eV below r²SCAN's, and its conduction-band bottom 0.17 eV above r²SCAN's, whose gap is 3.50 eV with the supercell's settings. Unless it is said below, a deep level stays put while those edges move, so its depth changes by that edge's shift.", "The formation energies and levels are from single points in our DFT code with r²SCAN, at the same k-point, on the structures that VASP relaxed: the perfect cell's and the defect's at charges of +2 and 0, and also as the trapped hole distorts it. The elements' energies are our DFT code's too, as the chemical potentials are. The structures, the spins, the orbitals that decide which states count and the relaxation that follows a capture are VASP's. So are r²SCAN's own gap and band edges above, and the energy by which the perfect crystal traps a carrier, which therefore compares only roughly with the energies here. Our DFT code holds the 4f electrons of Ho in the core too, with an f projector that was set by agreement with VASP.", "At a charge of 0, it has 6 O at 2.21 to 2.57 Å, where La had 6 O at 2.38 to 2.68 Å. At a charge of +1 the defect has the localised hole. It is shared by two O, which close from 2.90 to 2.51 Å and hold 51% and 36% of its orbital.", "At a charge of +2 it or the atoms near it can rearrange, but the best such structure that was found misses being stable by 0.27 eV where it comes nearest: it has 5 O at 2.15 to 2.36 Å, where La had 6 O at 2.38 to 2.68 Å (of which 1 O is now 2.91 Å away), and lies 0.5 Å off the site, and 2 O atoms have moved 0.7 to 0.9 Å off their sites, and two O have formed a bond of 1.52 Å.", "These energies put the crystal 35 meV per atom above its competing phases of other formulas, so it is taken as level with them, which narrows the chemical potentials' range or fixes them.", "The following capture's numbers are only for information, and aren't settled, since the energy of one of its two charges isn't. At a charge of +1 the defect can capture an electron from the conduction-band bottom, which frees 3.72 eV. The atoms then move, by 3.9 amu^½ Å in mass-weighted distance, and give 1.19 eV to phonons, so the emission peaks at 2.53 eV. Of that relaxation, 0.31 eV is the correction for the cell's size, mostly for the ions' polarisation beyond it. The motion and its forces are only those within the cell. By the forces that set off that motion, the phonons' mean energy is 47 meV, and so the Huang–Rhys factor is 25. That makes the band 0.56 eV wide at half its height in the cold, and 0.66 eV at 300 K. The two states' parabolas cross 1.3 eV up, which is the classical barrier to capture without light. Any error in HSE06's gap passes into these energies.", "A hole traps itself beside it by 0.58 eV, and in the perfect crystal by 0.48 eV, both by VASP, so the defect hardly binds it, and the energy and levels at a charge of +1 aren't counted.", "These numbers aren't settled, and are only for information. With the Fermi level at the valence-band top, the formation energy came out at 0.15 eV at a charge of +2 and −0.12 eV at +1. A localised carrier's energy is from an orbital of the distorted cell without it, and moves with its band edge from r²SCAN to HSE06. Counted from the valence-band top, the runs put the level (+1/0) at 0.58 eV.", "With two or more holes, this defect may have a lower structure than the search found, since the atoms around it can then bond or move in more ways than were tried. So the values that this is likeliest to change aren't given, and the others are for the structures that were found."]}, "run_times": {"this_property": ["Our DFT code, r²SCAN single point (28 atoms, 24 k-points): 27 s on 4 vCPUs (Intel Xeon 6975P-C).", "Our DFT code, HSE06 single point with band energies (28 atoms, 18 k-points, bands at 1 k-point): 2.5 min on 16 vCPUs (AMD EPYC).", "Our DFT code, r²SCAN single point with band energies (28 atoms, 75 k-points, bands at 4 k-points): 16 s on 4 vCPUs (AMD EPYC 9R05).", "Our DFT code, r²SCAN DFPT Γ-point phonons, permittivity and Born charges with their ground state (28 atoms, 24 k-points, further k-points of its own for the field's response): 7.1 min on 4 vCPUs (Intel Xeon 6975P-C).", "pydefect, finite-size charge corrections, 22 runs: 2 to 8 s each on 4 vCPUs (AMD EPYC), summing to 77 s.", "Our DFT code, r²SCAN single point, 3 runs (112 atoms, 1 k-point): from 27 s to 35 s on 16 vCPUs (Intel Xeon), summing to 92 s.", "Our DFT code, r²SCAN single point (112 atoms, 1 k-point): 61 s on 4 vCPUs (Intel Xeon).", "Our DFT code, r²SCAN single point with band energies (28 atoms, 75 k-points, bands at 14 k-points): 69 s on 4 vCPUs (Intel Xeon).", "Its runs, timed or not, include those on the perfect crystal, and any on an element, but not those behind its hull of competing phases."]}}